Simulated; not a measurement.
{"material": "amorphous Hf₅₇Mg₄₃ oxide", "nominal_atomic_percent": {"Hf": 22.18, "Mg": 16.73, "O": 61.09}, "how_its_cells_were_made": "The learned potential PET-MAD-S 1.6 cooled 6 melts of about 99 atoms (starting temperature 4100 to 4400 K) at 90 to 97 K/ps, with its pressure corrected to DFT's, to 45% of their starting temperature, and then to 300 K in a few ps. VASP, in r²SCAN+rVV10 without spin, then relaxed each glass's atoms and volume at 0 K. Springs kept the hot anions from pairing. So fast a quench leaves more disorder than a real glass has, and the composition may really crystallise or unmix.", "cell": "Number 2 of 6. One cell's values scatter about the glass's.", "atoms_in_the_cell": {"Hf": 22, "Mg": 16, "O": 60}, "structure": {"method": "A learned potential's quench, last relaxed in r²SCAN+rVV10 by our DFT code.", "cubic_cell_side_angstrom": 10.59, "positions_angstrom": {"Hf": [[7.05, 6.38, 5.15], [1.58, 9.09, 3.7], [8.73, 3.53, 3.17], [0.65, 1.14, 1.57], [3.93, 10.55, 1.84], [5.4, 1.85, 7.56], [8.62, 4.98, 10.27], [2.81, 6.82, 8.94], [3.19, 1.92, 9.83], [6.46, 8.81, 3.14], [6.22, 1.38, 4.47], [9.46, 8.08, 1.82], [8.53, 1.03, 9.13], [4.93, 4.79, 9.88], [3.58, 6.91, 1.7], [3.7, 9.48, 7.62], [3.59, 3.4, 2.22], [2.96, 1.12, 5.34], [0.64, 10.31, 6.79], [1.27, 5.83, 4.08], [6.16, 9.91, 9.77], [10.12, 6.0, 7.25]], "Mg": [[9.37, 8.21, 5.3], [1.45, 4.73, 0.63], [9.56, 8.4, 9.05], [7.19, 6.8, 8.1], [2.27, 4.14, 7.45], [6.79, 5.63, 2.02], [6.7, 9.47, 6.46], [1.6, 8.93, 0.29], [9.39, 0.78, 4.54], [8.24, 3.44, 6.73], [4.27, 4.02, 5.48], [4.13, 7.26, 5.36], [6.31, 2.62, 1.01], [10.52, 3.01, 8.77], [0.31, 3.3, 5.28], [8.29, 0.78, 1.56]], "O": [[5.23, 10.49, 3.4], [5.37, 9.43, 0.97], [4.51, 0.42, 9.02], [10.35, 4.01, 7.03], [10.44, 4.31, 10.28], [2.51, 0.4, 3.3], [6.76, 5.36, 9.41], [2.84, 8.78, 1.88], [7.06, 2.03, 2.83], [0.38, 9.84, 2.17], [9.88, 1.17, 0.1], [0.38, 7.43, 3.0], [2.15, 4.54, 5.4], [2.74, 7.34, 4.0], [2.0, 6.67, 0.33], [10.37, 8.38, 0.14], [6.35, 2.76, 6.05], [2.69, 5.23, 2.5], [5.67, 8.72, 8.18], [8.42, 6.46, 1.12], [10.57, 6.62, 5.44], [7.96, 3.83, 1.23], [2.35, 0.41, 7.55], [4.2, 2.53, 4.06], [8.09, 9.54, 9.48], [5.8, 8.25, 5.01], [8.1, 7.67, 3.78], [3.65, 2.63, 6.72], [3.18, 3.85, 0.14], [2.74, 8.82, 9.27], [0.01, 8.55, 7.43], [1.7, 2.81, 1.89], [4.86, 0.32, 6.17], [6.95, 0.58, 7.86], [7.9, 7.87, 6.56], [5.3, 4.38, 1.44], [1.28, 5.83, 8.17], [10.0, 0.93, 7.77], [3.84, 5.14, 8.27], [4.42, 1.79, 1.19], [8.04, 9.52, 2.02], [5.13, 2.83, 9.31], [5.22, 5.66, 5.39], [1.81, 2.76, 8.81], [8.45, 3.05, 8.79], [2.3, 0.44, 0.4], [1.02, 1.5, 5.43], [10.47, 9.74, 4.89], [2.47, 9.66, 5.53], [8.92, 2.66, 5.03], [7.54, 10.56, 4.88], [9.67, 1.62, 2.75], [5.52, 7.13, 2.48], [3.39, 7.6, 7.1], [7.99, 5.38, 6.63], [10.52, 4.4, 3.54], [9.03, 6.54, 8.88], [7.49, 4.97, 3.74], [4.43, 6.68, 10.44], [7.04, 1.07, 0.05]]}}, "density": {"method": "The volume that VASP's r²SCAN+rVV10 gave after the learned potential's quench.", "known_error": "It was 4% from the measured density (root mean square) in 45 oxide glasses and dense films.", "g_per_cm3": 7.38}, "thermal_conductivity": {"method": "Calculated by the harmonic theory of Allen and Feldman, in r²SCAN+rVV10 without spin, by our plane-wave PAW DFT code. That relaxed the cell's atoms again at its volume, to 0.003 eV/Å, and found its force constants by perturbation theory, at 500 eV and Γ. They were interpolated to 4×4×4 wavevectors, with the long-ranged forces of the Born charges. A mode's diffusivity sums its couplings to the others by the heat flux, and we gave that sum's delta function a Gaussian's standard deviation of 1.2 meV, which is four spacings of the lower half of the modes. The modes have Bose–Einstein statistics, and the structure is frozen at every temperature. Anharmonicity, the long free paths of sound waves, any electrons' heat and a film's interfaces are left out.", "known_error": "It usually reads low, and it failed its check on films. For about 55 bulk oxide glasses at room temperature, it gave a median 0.8 of the measured value, and 0.65 to 1.1 for eight in ten. About a quarter of those were measured as diffusivities, which we multiplied by our own heat capacities. For 19 oxide and nitride films the median was 0.8 too, but that range was 0.5 to 1.6, and it predicted the changes between one laboratory's films no better than assuming none. In–Zn and In–Ga–Zn oxides read 0.45 to 0.75, and no oxide of Hf or Zr could be checked. Other temperatures are nearly unchecked, and the cold values can be much lower still, as Si₃N₄'s was at 100 K.", "cautions": ["Some of these results are doubtful; see the notes after them."], "at_300_k_w_per_m_k": 0.817, "along_x_y_and_z_at_300_k_w_per_m_k": [0.834, 0.801, 0.817], "by_temperature_w_per_m_k": {"100 K": 0.392, "150 K": 0.551, "200 K": 0.671, "250 K": 0.756, "300 K": 0.817, "400 K": 0.892, "500 K": 0.934, "600 K": 0.959}, "notes_on_the_results": {"cautions": ["In this cell, some interpolated modes away from Γ are imaginary, and are left out."]}}, "dielectric_response": {"method": "Perturbation theory in r²SCAN+rVV10 by our DFT code, on a shifted 2×2×2 mesh, with the ions' part from the harmonic modes at Γ. One soft mode can dominate that part in a cell.", "known_error": "These weren't themselves checked against measurements. In 356 oxide cells both constants were a median 2% above those of a method in VASP, whose static constant erred by about 25% against measured oxides. That one was 1.6 to 1.8 times too high for five of nine films with much La or Zr, and only 0.4 to 0.6 of the four highest measured constants, those of Nb₂O₅, SrTa₂O₆, LaLuO₃ and a bismuth borate.", "electronic_dielectric_constant": 3.81, "static_dielectric_constant": 18.5, "mean_born_charges_e": {"Hf": 4.75, "Mg": 2.13, "O": -2.31}}, "run_times": ["r²SCAN+rVV10 relaxation, perturbation theory with a field and Allen–Feldman sums in our DFT code (98 atoms): 584 s on 16 vCPUs (AMD EPYC)."]}